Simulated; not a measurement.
{"formula": "In3Ga4Ge2", "space_group": "P-62m", "property": "Bader charges", "method": {"name": "r²SCAN, with Bader's analysis of the density", "program": "our DFT code", "known_error": "In our tests on over 100 crystals, our DFT code's and VASP's mean charges of an element differed by 0.01 e in the median, and by about 0.3 e at most, in perchlorates, where our DFT code's match a calculation with all the electrons."}, "notes": ["Sites are numbered by element in the order of the structure's list, and are given only where an element's atoms differ by 0.05 e or more.", "A Bader charge is not an oxidation state: in a salt it's usually smaller, and in an alloy it also counts how the atoms share the space.", "Our own script averages the atoms' charges, and gives any maximum of the density on a bond between two like atoms of a non-metal or metalloid to those atoms.", "Electrons between the atoms, as in an electride, count as an atom's unless the density has a maximum there."], "structure": {"cell": {"a": 7.175, "c": 4.29}, "sites": [["In", "3f", 0.4086, 0, 0], ["Ga", "1a", 0, 0, 0], ["Ga", "3g", 0.7451, 0, 0.5], ["Ge", "2d", "1/3", "2/3", 0.5]], "relaxed_in": "r²SCAN", "starting_structure": "a calculated one from the Alexandria database"}, "values": {"mean_charges_e": {"In": 0.37, "Ga": -0.01, "Ge": -0.55}, "charges_of_unlike_sites_e": {"Ga1": -0.26, "Ga2": 0.08}, "mean_basin_volumes_Å3": {"In": 22.8, "Ga": 19.3, "Ge": 22.8}}, "ground_state": {"method": "r²SCAN", "program": "our DFT code", "energy_above_hull_meV_per_atom": 128, "magnetic_order": "none"}, "run_times": {"this_property": ["Our DFT code, r²SCAN single point with Bader charges (9 atoms, 588 k-points): 59 s on 4 vCPUs (Intel Xeon)."]}}